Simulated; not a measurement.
{"formula": "BaV8O16", "space_group": "P-1", "property": "dielectric response", "method": {"name": "PBEsol+U (U = 2.4 eV on V) perturbation theory, at 0 K, in its magnetic order", "program": "dft", "known_error": "In our tests of PBEsol on magnetic insulators, nearly all with a U, the electronic permittivity was typically 17% above the measured one (17 crystals, whose mean errors ran from 5 to 40%), and the static one typically 15% off, mostly too high, and at worst by about 43% (19, many measured at room temperature)."}, "notes": ["The indices and the reflectance, at normal incidence, hold well below the gap and above the vibrations, and the polarisability is by Clausius and Mossotti's relation. A single permittivity is a mean over directions, and the single index and the reflectance follow from the mean electronic permittivity. The principal indices are listed lowest first, and the birefringence is their spread.", "Tensors have x along a and y in the plane of a and b, and a Born tensor is that of the atom at its site's listed position, with a row for each direction of the field. An element's sites are numbered in the structure's order.", "The listed frequencies are harmonic, at Γ and transverse, with each degenerate set given once. Stability away from Γ wasn't calculated.", "The remaining notes are on the crystal's structure and ground state.", "In our tests on oxides, the gap in r²SCAN with a U missed measured ones by 0.5 eV on average, and was about as often too wide as too narrow.", "r²SCAN+U can choose the wrong magnetic order, or give one to a crystal that really has none."], "caution": "Some of these results are doubtful; see the notes after them.", "structure": {"cell": {"a": 6.013, "b": 7.064, "c": 7.16, "alpha": 87.21, "beta": 78.24, "gamma": 77.89}, "sites": [["Ba", "1a", 0, 0, 0], ["V", "2i", 0.0842, 0.5023, 0.1793], ["V", "2i", 0.1723, 0.8154, 0.5004], ["V", "2i", 0.3361, 0.1856, 0.4885], ["V", "2i", 0.4204, 0.488, 0.8208], ["O", "2i", 0.0228, 0.2958, 0.6354], ["O", "2i", 0.1454, 0.0408, 0.3585], ["O", "2i", 0.161, 0.6369, 0.7042], ["O", "2i", 0.1613, 0.3538, 0.9615], ["O", "2i", 0.3217, 0.6439, 0.0523], ["O", "2i", 0.3265, 0.3671, 0.301], ["O", "2i", 0.3481, 0.9556, 0.6388], ["O", "2i", 0.4794, 0.7011, 0.3797]], "relaxed_in": "r²SCAN+U (U = 1 eV on V)", "starting_structure": "a calculated one from the Alexandria database"}, "values": {"static_permittivity": 50.6, "electronic_permittivity": 10.5, "ionic_permittivity": 40.1, "refractive_index": 3.25, "principal_refractive_indices": [3.043, 3.103, 3.564], "birefringence": 0.521, "reflectance_below_the_gap": 0.28, "electronic_polarisability_Å3_per_formula_unit": 52.3, "static_permittivity_tensor": [[38.9, -1.2, 1.8], [-1.2, 49.5, -5.6], [1.8, -5.6, 63.4]], "electronic_permittivity_tensor": [[9.51, 0.54, -0.59], [0.54, 10.4, -1.3], [-0.59, -1.3, 11.7]], "born_charges_e": [{"site": "Ba", "mean": 3.02, "tensor": [[2.15, -0.01, 0.03], [0.01, 3.47, -0.38], [0.14, 0.15, 3.45]]}, {"site": "V1", "mean": 5.91, "tensor": [[5.37, -0.05, -0.08], [0.5, 3.99, 0.27], [-0.26, 1.5, 8.38]]}, {"site": "V2", "mean": 5.64, "tensor": [[5.84, 0.08, -0.47], [0.26, 7.28, -1.44], [0.35, -1.97, 3.81]]}, {"site": "V3", "mean": 5.51, "tensor": [[5.39, -0.1, 0.27], [-0.34, 6.96, -1.55], [-0.01, -1.38, 4.18]]}, {"site": "V4", "mean": 2.74, "tensor": [[3.13, -1.13, 1.11], [-1.03, 1.41, 0.64], [1.66, 0.33, 3.69]]}, {"site": "O1", "mean": -3.11, "tensor": [[-3.01, 0.12, 0.02], [-0.42, -3.0, -1.82], [0.13, -2.17, -3.33]]}, {"site": "O2", "mean": -2.92, "tensor": [[-2.73, 0.04, -0.16], [-0.18, -4.4, 0.8], [-0.11, 0.88, -1.61]]}, {"site": "O3", "mean": -2.86, "tensor": [[-2.74, -0.34, 0.51], [-0.37, -2.82, 2.08], [0.47, 1.59, -3.02]]}, {"site": "O4", "mean": -2.36, "tensor": [[-2.35, -0.19, -0.73], [-0.42, -1.45, 0.06], [0.24, -0.18, -3.28]]}, {"site": "O5", "mean": -2.27, "tensor": [[-2.32, 0.6, -0.04], [-0.14, -0.92, -0.28], [-1.0, -0.66, -3.58]]}, {"site": "O6", "mean": -2.6, "tensor": [[-2.24, 1.03, -1.11], [1.28, -2.37, 1.81], [-1.15, 2.05, -3.18]]}, {"site": "O7", "mean": -2.98, "tensor": [[-2.53, -0.46, 0.39], [0.3, -4.64, 0.82], [0.15, 0.79, -1.77]]}, {"site": "O8", "mean": -2.22, "tensor": [[-2.89, 0.41, 0.27], [0.57, -1.78, -1.19], [-0.52, -0.84, -2.0]]}], "infrared_active_frequencies_cm-1": [52, 58, 68, 117, 149, 184, 195, 216, 222, 235, 247, 250, 255, 272, 291, 318, 354, 373, 381, 394, 404, 418, 430, 439, 461, 467, 470, 505, 514, 520, 538, 545, 608, 632, 677, 703], "permittivity_that_each_adds": [2.24, 4.82, 4.47, 1.48, 4.72, 1.36, 1.18, 3.05, 0.92, 0.07, 2.22, 1.51, 0.19, 0.93, 2.34, 1.73, 0.22, 0.5, 0.23, 1.48, 1.95, 0.12, 0.39, 0.27, 0.4, 0.42, 0.09, 0.13, 0.18, 0.07, 0.1, 0.09, 0.02, 0.03, 0.15, 0.04], "other_optical_frequencies_cm-1": [68, 120, 144, 148, 174, 195, 218, 238, 252, 263, 278, 313, 322, 349, 354, 366, 382, 398, 410, 429, 442, 445, 447, 460, 464, 468, 489, 499, 511, 534, 553, 580, 599, 619, 651, 714], "highest_polar_longitudinal_frequency_cm-1": 724}, "ground_state": {"method": "r²SCAN+U", "program": "dft", "energy_above_hull_meV_per_atom": 5, "magnetic_order": "ferromagnetic", "kind_of_order_is_decided_in_this_method": false}, "notes_on_the_results": {"notes": ["In r²SCAN+U the gap is under 0.3 eV, so the crystal was relaxed again in PBEsol+U, with a U of 2.4 eV on V. These results are for that crystal, and the structure that is given is the one from which it began. The new cell is 1.0% smaller, and its gap on the k-mesh is 0.22 eV.", "The k-mesh may be coarse for the vibrations. It wasn't refined further, since a small error in their forces would change the static permittivity by under 4%.", "The least direct gap is only 0.39 eV in PBEsol+U, whose gaps are usually too narrow, so the electronic permittivity and the figures that grow with it may be too large. In our tests r²SCAN's ε∞ was 7% above measurement in GaAs, but 29% in Cu₂O, whose band edge has d states.", "Of the 40.1 that the ions add to the mean permittivity, 4.82 comes from the vibration at 58 cm⁻¹ (kinetic energy 81% Ba and 10% V), 4.72 from that at 149 cm⁻¹ (72% V and 23% O) and 4.47 from that at 68 cm⁻¹ (77% Ba, 13% O and 11% V). The lowest vibration that adds 0.1 or more is at 52 cm⁻¹ (82% Ba and 10% V), and adds 2.24. The polar vibrations' mean frequency, weighted by what each adds and taken over inverse squares, is 102 cm⁻¹.", "The lowest optical vibration's kinetic energy is 82% Ba and 10% V, and the highest one's 91% O.", "With so narrow a gap the electronic permittivity can be far off.", "The structure's symmetry forbids piezoelectricity.", "A separate calculation in HSE06, on the structure that is given, gave a mean electronic permittivity of 5.75. HSE06 was usually the nearer to measurement in our tests on magnets, so this record's electronic permittivity and indices may be too high by more than its known error says. But with so narrow a gap HSE06's can be far off too.", "The remaining notes are on the crystal's structure and ground state.", "The magnetic order is undecided, since the lowest states are too close to rank with confidence.", "The gap depends on the order: in r²SCAN+U and on the same k-points, another state, with opposed spins and no net moment, has a gap that is 0.25 eV wider."]}, "run_times": {"this_property": ["PBEsol+U single point, 4 runs (25 atoms, spin-polarised): from 12 s (36 k-points) to 43 s (192 k-points) on 16 vCPUs (AMD EPYC), summing to 99 s.", "PBEsol+U search for the lowest filling of the orbitals (25 atoms, 12 k-points, spin-polarised, light settings): 1.8 min on 4 vCPUs (AMD EPYC).", "PBEsol+U relaxation (25 atoms, 72 k-points, spin-polarised, 10 steps): 53 s on 16 vCPUs (AMD EPYC).", "PBEsol+U single point with band energies, 3 runs (25 atoms, 160 k-points, spin-polarised): from 35 s (bands at 30 k-points) to 59 s (bands at 252 k-points) on 16 vCPUs (AMD EPYC), summing to 2.2 min.", "PBEsol+U DFPT Γ-point phonons, permittivity and Born charges with their ground state (25 atoms, 160 k-points, further k-points of its own for the field's response, spin-polarised): 21 min on 16 vCPUs (AMD EPYC).", "Together these used 7.1 vCPU-hours."]}}